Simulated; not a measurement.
{"formula": "Mn3Co4As", "space_group": "I4/mmm", "property": "phonon-limited electrical resistivity", "method": {"name": "Harmonic phonons and their coupling to each spin's electrons by linear response in PBEsol, without spin–orbit coupling, and then the Boltzmann equation with the spins held in the ground state's order, whose result our own script scales to the converged plasma energies", "program": "dft", "known_error": "It leaves out magnons and disorder of the spins, and in our tests it gave 0.24 to 0.79 times the measured resistivities of seven magnets that are ordered at 300 K, and Fe's current a polarisation of 21%, against 77% measured in a film (arXiv:2412.20531)."}, "notes": ["The mesh of phonons stands for a supercell 11 Å wide.", "The current is shared between the spins by Ziman's formula, as if only phonons scattered, and no collision flipped a spin.", "Magnons and disorder of the spins are left out. They add to the resistivity and mix the two spins' currents, the more so the nearer the ordering temperature is, which isn't calculated here.", "A magnet's phonons are interpolated plainly, with no correction from the mesh for the Fermi surface, which can put λ a fifth or more off.", "These numbers are for spins that are held in order, which can itself make directions differ. If the real crystal orders only below 300 K, or not at all, then at 300 K its current isn't polarised, and any disordered moments may scatter more than the phonons do.", "It's in PBEsol since we don't run r²SCAN's linear response on magnets.", "The remaining notes are on the crystal's structure and ground state.", "r²SCAN puts the magnetic metals Cr, Fe and Co too low in energy beside many of their compounds, so one that has been made can seem unstable, most of all where that element is among its competing phases.", "r²SCAN can give a metal moments that are too large, or that the real one lacks, and can choose the wrong order.", "r²SCAN's large moments on Mn made several metals' volumes over 5% too large in our tests."], "caution": "Some of these results are doubtful; see the notes after them.", "structure": {"cell": {"a": 4.03, "c": 11.442}, "sites": [["Mn", "2a", 0, 0, 0], ["Mn", "4e", 0, 0, 0.2509], ["Co", "8g", 0, 0.5, 0.1235], ["As", "2b", 0, 0, 0.5]], "relaxed_in": "r²SCAN", "starting_structure": "a guess, made by putting other elements into another crystal's structure, and relaxing or resizing it with learned potentials"}, "values": {"resistivity_300K_microohm_cm": 26, "current_weighted_mean_free_path_300K_nm": 11, "currents_spin_polarisation_towards_the_majority_percent": 100, "carriers_by_spin": {"majority": {"plasma_energy_eV": 2.8, "states_at_fermi_level_per_eV_per_atom": 0.43, "electron_phonon_coupling_lambda": 0.19, "transport_electron_phonon_coupling": 0.2}, "minority": {"has_next_to_no_states_at_fermi_level": true}}}, "ground_state": {"method": "r²SCAN", "program": "dft", "energy_above_hull_meV_per_atom": 33, "magnetic_order": "ferromagnetic"}, "notes_on_the_results": {"notes": ["The values aren't for the structure given, but for the one to which it relaxes again in PBEsol, where its volume is 2.4% smaller. The moments within its atoms' spheres are 4% below the ground state's, and its net moment is 14.00 μB per formula unit, against the ground state's 14.00.", "Any mean free path isn't scaled to the converged plasma energies, and its convergence wasn't checked. With an eighth of the points on the mesh for the Fermi surface, the resistivity differs by 16%. For any spin that carries much of the current, the full mesh's density of states is within 3% of the converged one. The phonons' own mesh wasn't refined. At q = (0.5, 0, 0.5) in the reciprocal axes of the cell that is given, where a distortion would double the primitive cell, the phonons are merely interpolated, so an instability there could be missed."]}, "run_times": {"this_property": ["PBEsol single point, 2 runs (8 atoms, spin-polarised): 3 s (100 k-points) and 12 s (972 k-points) on 4 vCPUs (AMD EPYC).", "PBEsol relaxation (8 atoms, 400 k-points, spin-polarised, 5 steps): 10 s on 4 vCPUs (AMD EPYC).", "PBEsol DFPT electron–phonon coupling with its ground state and Boltzmann resistivity (8 atoms, 432 k-points, 16-point q-mesh, 8,192-point fine k- and q-mesh, spin-polarised): 50 min on 60 vCPUs (Intel Xeon).", "Together these used 50 vCPU-hours."]}}